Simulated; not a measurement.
{"formula": "CuZn2IrO6", "space_group": "P2_1/c", "property": "magnetic ground state among collinear orders", "method": {"name": "r²SCAN+U (U = 3 eV on Cu)", "program": "dft", "known_error": "It can choose the wrong order, or give one to a crystal that really has none, and on three antiferromagnets of divalent Cu in our tests, r²SCAN with a U made the strongest coupling 1.3 to 1.9 times the measured one. Its competing phases and elements may have used any of our builds. Put on one zero, their energies agreed within 0.13 meV per atom in nine of ten, but about one magnetic run in fifty ended in another state."}, "notes": ["The moments are spins alone, and a site's is that within a sphere whose radius is about 0.4 of its atom's shortest bond. That holds only a third to three quarters of a 4d or 5d ion's spin.", "A label such as O1 counts that element's sites, in the structure's order.", "The values with spin–orbit coupling rest on a further run, with no atom moved and the spins started along c. All the others leave it out.", "The ground state's two gaps alone don't show whether spin–orbit coupling has inverted the bands.", "The magnetic orders were compared without spin–orbit coupling, which is strong on Ir, and can change which is lowest."], "caution": "Some of these results are doubtful; see the notes after them.", "structure": {"cell": {"a": 4.891, "b": 5.037, "c": 9.821, "beta": 119.7}, "sites": [["Cu", "2a", 0, 0, 0], ["Zn", "4e", 0.2603, 0.0405, 0.7389], ["Ir", "2d", 0.5, 0, 0.5], ["O", "4e", 0.1506, 0.1138, 0.3044], ["O", "4e", 0.2412, 0.6932, 0.0568], ["O", "4e", 0.409, 0.2037, 0.1063]], "relaxed_in": "r²SCAN+U (U = 3 eV on Cu)", "starting_structure": "a calculated one from the Alexandria database"}, "values": {"magnetic_order": "antiferromagnetic", "kind_of_order_is_decided_in_this_method": true, "net_moment_μB_per_formula_unit": 0.0, "site_moments_μB": {"Cu": [0.56, -0.56], "Ir": [0.95, -0.95], "O1": [0.18, -0.18], "O2": [0.18, -0.18]}, "with_spin_orbit": {"sizes_of_spin_moments_μB": {"Cu": 0.57, "Ir": 0.84, "O": {"from": 0.03, "to": 0.17}}, "net_spin_moment_μB_per_formula_unit": 0.05}, "without_it_on_the_same_k_points": {"sizes_of_spin_moments_μB": {"Cu": 0.56, "Ir": 0.94, "O": {"from": 0.03, "to": 0.18}}, "net_spin_moment_μB_per_formula_unit": 0.0}, "list_of_orders": [{"order": "spins opposed in half of the Cu–Ir pairs at 3.51 Å, half at 4.29 Å and all of the Cu–Cu pairs at 4.99 Å", "energy_meV_per_magnetic_atom": -32}, {"order": "the ground state's order (spins opposed in all of the Cu–Ir pairs at 3.51 Å, none at 4.29 Å and none of the Cu–Cu pairs at 4.99 Å)", "energy_meV_per_magnetic_atom": -32}, {"order": "spins opposed in all of the Cu–Ir pairs at 3.51 Å, half at 4.29 Å and none of the Cu–Cu pairs at 4.99 Å", "energy_meV_per_magnetic_atom": -25}, {"order": "Cu opposed to Ir (spins opposed in all of the Cu–Ir pairs at 3.51 Å, all at 4.29 Å and none of the Cu–Cu pairs at 4.99 Å)", "energy_meV_per_magnetic_atom": -17.9}, {"order": "parallel spins (0.5 μB on Ir)", "energy_meV_per_magnetic_atom": 0}]}, "ground_state": {"method": "r²SCAN+U", "program": "dft", "energy_above_hull_meV_per_atom": 61}, "notes_on_the_results": {"notes": ["By their coarse meshes of k-points, the list's energies can be several meV off.", "Spins are opposed in all of the Cu–Ir pairs at 3.51 Å and in none at 4.27 Å. The spins form alternating (010) layers, 2.5 Å apart.", "This is the lowest state found from 20 collinear starts. The list's distances and energies, per Cu or Ir atom, are from rougher runs with fewer k-points, on the structure relaxed from parallel spins. With the two compared states relaxed and with the full k-points, this state lies 57 meV per Cu or Ir atom below parallel spins. The order that is lowest in the list has no final run to set against this one, so the pattern of the opposed spins is in doubt. The list leaves out further states, from −20 up.", "The electrons with a U may settle in several states, and this is the lowest that a search found in this cell.", "The crystal comes out as a metal with its U, which suits insulators: a U favours moments, and an order of charges or orbitals that would open a gap can be missed."]}}